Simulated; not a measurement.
{"formula": "Zr2MnAl", "space_group": "P4/mmm", "property": "orbital make-up of the electronic states", "method": {"name": "r²SCAN, with Löwdin's projections of the states", "program": "our DFT code", "known_error": "In our tests on 61 crystals, our DFT code and VASP agreed within 0.05 eV on a centre and 1 point on a share nine times in ten, but another choice of orbitals often changes a share by 10 to 60% of itself, and typically moves a centre by 0.1 eV, or by 0.3 for an early metal's d and 0.7 for a metal's p."}, "notes": ["Our DFT code projects the states on free atoms' orbitals, made orthogonal by Löwdin's method, and our own script averages over energy, so counts and shares are approximate.", "A shell's centre is the mean energy of the middle 80% of its filled states, over all its element's atoms, and its marks are the means around their 10% and 90% points. Its count includes its share of the bonds, so a formally empty shell has one too.", "Energies are from the Fermi level, and states are counted down to −12 eV, or −17 for Zr 4d and Al 3p. A shell may have gaps between its marks, so its centre is a mean and needn't be a level. Weight in a distant band can pull a mark far out, and the centre too.", "Densities of states are of both spins, and are converged to about 5%, except beside narrow peaks and in dips. Those at the Fermi level are averaged over about 0.1 eV, so beside a steep edge they take in its tail.", "The rest of the states lies in shells that aren't named, such as most elements' outer s, or in no orbital, as between the atoms. Most metals' empty p shells aren't projected on, so their neighbours' counts and shares take in part of that weight.", "The remaining notes are on the crystal's structure and ground state.", "r²SCAN can give a metal moments that are too large, or that the real one lacks, and can choose the wrong order."], "caution": "The crystal's structure or ground state is in some doubt; see the notes after the results.", "values": {"filled_shells": {"Zr 4d": {"electrons_per_atom": 3.3, "centre_eV": -1.67, "lower_mark_eV": -4.0, "upper_mark_eV": -0.3}, "Mn 3d": {"electrons_per_atom": 5.5, "centre_eV": -2.7, "lower_mark_eV": -3.6, "upper_mark_eV": -1.0}, "Al 3p": {"electrons_per_atom": 2.3, "centre_eV": -2.57, "lower_mark_eV": -5.7, "upper_mark_eV": -0.7}}, "states_at_the_fermi_level_per_eV_per_atom": 0.55, "mean_states_per_eV_per_atom_in_ranges_from_the_fermi_level": {"−1.5 to 0 eV": 0.87, "−0.3 to 0 eV": 0.83, "0 to 0.3 eV": 0.46, "0 to 1.5 eV": 0.92}, "shares_at_the_fermi_level_percent": {"Zr 4d": 59, "Mn 3d": 17, "Al 3p": 9, "the rest": 15}, "states_at_the_fermi_level_per_eV_per_atom_of_its_element": {"Zr 4d": 0.66, "Mn 3d": 0.37, "Al 3p": 0.2}}, "structure": {"cell": {"a": 3.085, "c": 8.046}, "sites": [["Zr", "2g", 0, 0, 0.2475], ["Mn", "1c", 0.5, 0.5, 0], ["Al", "1d", 0.5, 0.5, 0.5]], "relaxed_in": "r²SCAN", "starting_structure": "a calculated one from the Alexandria database"}, "ground_state": {"method": "r²SCAN", "program": "our DFT code", "energy_above_hull_meV_per_atom": 103, "magnetic_order": "antiferromagnetic"}, "notes_on_the_results": {"notes": ["Within 1.5 eV of the Fermi level the density of states, per eV and atom and averaged over about 0.1 eV, is highest (1.55) at +1.30 eV. Within 1.5 eV of the Fermi level it is lowest (0.41) at +0.25 eV.", "The remaining notes are on the crystal's structure and ground state.", "The crystal's relaxation moved far from the starting structure."]}, "run_times": {"this_property": ["Our DFT code, r²SCAN single point with density of states (8 atoms, 432 k-points, 1,764-point k-mesh for the density of states, spin-polarised): 27 s on 16 vCPUs (Intel Xeon)."]}}